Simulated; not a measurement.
{"formula": "Sr4Al6O12Se", "space_group": "I-43m", "property": "elastic stiffness", "method": {"name": "r²SCAN, from the stresses under strains of about 1% with the atoms relaxed, at 0 K", "program": "dft", "known_error": "In our tests of r²SCAN on semiconductors and insulators without moments, the bulk modulus was typically 6% from the measured one (167 crystals), and the shear modulus 4%, mostly too high (57)."}, "notes": ["The constants are the independent ones, in Voigt's notation.", "The first three moduli are a polycrystal's, as Hill's means of Reuss's and Voigt's bounds, and they give the sound speeds and the Debye temperature. The hydrostatic bulk modulus is a single crystal's, in the limit of zero pressure. The minimum conductivity is Cahill's estimate of what vibrations alone would carry in the same solid fully disordered, at high temperature, and isn't the crystal's.", "An elastically stable crystal can still have unstable vibrations.", "The remaining notes are on the crystal's structure and ground state.", "The gap in r²SCAN is typically 20 to 30% too narrow, by our tests."], "structure": {"cell": {"a": 9.319}, "sites": [["Sr", "8c", 0.1921, 0.1921, 0.1921], ["Al", "12d", 0.25, 0.5, 0], ["O", "24g", 0.1537, 0.1537, 0.453], ["Se", "2a", 0, 0, 0]], "relaxed_in": "r²SCAN", "starting_structure": "a calculated one from the Materials Project"}, "values": {"bulk_modulus_GPa": 88.0, "shear_modulus_GPa": 34.6, "young_modulus_GPa": 91.8, "poisson_ratio": 0.33, "elastically_stable": true, "elastic_constants_GPa": {"C11": 122, "C12": 71.2, "C44": 42.8}, "density_g_per_cm3": 3.21, "hydrostatic_bulk_modulus_GPa": 88.0, "bulk_modulus_bounds_GPa": [88.0, 88.0], "shear_modulus_bounds_GPa": [33.5, 35.8], "universal_anisotropy_index": 0.34, "bulk_over_shear_modulus": 2.54, "young_moduli_along_x_y_z_GPa": [69.0, 69.0, 69.0], "linear_compressibilities_along_x_y_z_per_TPa": [3.79, 3.79, 3.79], "longitudinal_sound_speed_km_per_s": 6.46, "transverse_sound_speed_km_per_s": 3.28, "mean_sound_speed_km_per_s": 3.68, "debye_temperature_K": 421, "minimum_lattice_thermal_conductivity_W_per_m_K": 1.1}, "ground_state": {"method": "r²SCAN", "program": "dft", "energy_above_hull_meV_per_atom": 2, "magnetic_order": "none"}, "run_times": {"this_property": ["r²SCAN relaxation in a fixed cell for the elastic constants (23 atoms, 4×4×4 k-mesh, 5 steps): 33 s on 16 vCPUs (Intel Xeon).", "r²SCAN relaxation in a fixed cell for the elastic constants, 2 runs (23 atoms, 4×4×4 k-mesh): 40 s (3 steps) and 62 s (6 steps) on 4 vCPUs (Intel Xeon).", "Together these used 16 vCPU-minutes."]}}